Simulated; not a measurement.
{"formula": "BiSbSe3", "space_group": "Pnma", "property": "point defect", "of": {"defect": "Sn on Bi's site"}, "method": {"name": "HSE06 supercell at one k-point, with the atoms held where r²SCAN+rVV10 left them after a search in PBEsol, and corrected for its size", "program": "VASP 6.6.1, with our DFT code for the band gap and the permittivities, and pydefect 0.10.1 for the correction", "known_error": "Twenty donors' levels were 0.13 eV from measured ones on average, but the eight deeper than 0.1 eV were 0.3 off and the worst 1.2."}, "notes": ["Charges from +1 to −1 were calculated, in a supercell of 60 atoms whose images lie 11.6 Å apart. There, at one mean-value k-point, away from Γ, VASP relaxed nine defect structures with PBEsol, and then, with r²SCAN+rVV10, the best at each charge that the defect held. A relaxation stops, often at its first step in the second functional, once it is predicted to gain under 4 meV more in the first or 8 meV in the second, and that gain is counted. One that runs out of steps may have up to 50 meV left. The size correction (after Kumagai and Oba) uses a static permittivity of 16 to 128 by axis.", "Only the nearest neighbours are listed, so longer bonds may be left out.", "The remaining notes are on the crystal's structure and ground state.", "The ground state's band edges weren't searched for again with spin–orbit coupling, so its gap with that may be too wide. The ground state's two gaps alone don't show whether spin–orbit coupling has inverted the bands.", "Without spin–orbit coupling, the gap in r²SCAN+rVV10 of a compound of Pb, Bi or Po can be far wider than the real one, as it is in PbTe and Bi₂Te₃.", "With spin–orbit coupling a gap in r²SCAN+rVV10 is usually too narrow, unless the bands are inverted, so it needn't be nearer the real one than the gap without."], "values": {"host_band_gap_eV": 1.34, "stable_charges": [1, -1], "further_charges_may_be_stable": true, "transition_levels": [{"charges": "+1/-1", "above_valence_band_eV": 0.48, "below_conduction_band_eV": 0.86}]}, "structure": {"cell": {"a": 11.902, "b": 4.065, "c": 11.578}, "sites": [["Bi", "4c", 0.0098, 0.25, 0.1671], ["Sb", "4c", 0.3517, 0.25, 0.9546], ["Se", "4c", 0.0543, 0.25, 0.6293], ["Se", "4c", 0.2105, 0.25, 0.3049], ["Se", "4c", 0.3728, 0.25, 0.5556]], "relaxed_in": "r²SCAN+rVV10", "starting_structure": "a calculated one from the Materials Project"}, "ground_state": {"method": "r²SCAN+rVV10", "program": "our DFT code", "energy_above_hull_meV_per_atom": 5, "magnetic_order": "none"}, "notes_on_the_results": {"notes": ["VASP then ran HSE06 on three of the defect's structures and on the perfect cell, with the atoms held. Those are the states that were stable in r²SCAN or might become so, and the hybrid hasn't tested any other charge. The valence-band top is the perfect cell's highest level, moved by r²SCAN's step from its k-point to the true top, and the gap of 1.3 eV is HSE06's by our DFT code. These values leave out spin–orbit coupling, which narrows the ground state's gap by 0.29 eV.", "As the Fermi level rises through the gap, the defect's charge goes from +1 to −1. (+1/−1) lies 0.48 eV above the valence-band top and 0.86 eV below the conduction-band bottom. It takes more than one electron at once, but there the charge 0 lies 0.02 eV higher, so near that a negative U isn't shown.", "Counting from the valence-band top, the study from r²SCAN+rVV10's energies, in the same gap, has (+1/−1) at 0.49 eV.", "At a charge of −1, it has 6 Se at 2.80 to 3.27 Å, where Bi had 6 Se at 2.78 to 3.20 Å. At a charge of +1, it has 6 Se at 2.66 to 3.10 Å, where Bi had 6 Se at 2.78 to 3.20 Å, and lies 0.3 Å off the site."]}, "run_times": {"this_property": ["Our DFT code, r²SCAN single point (20 atoms, 20 k-points): 20 s on 4 vCPUs (Intel Xeon 6975P-C).", "Our DFT code, r²SCAN single point (20 atoms, 84 k-points): 15 s on 16 vCPUs (AMD EPYC).", "Our DFT code, r²SCAN single point with band energies, 3 runs (20 atoms, 20 k-points): from 13 s (bands at 22 k-points) to 21 s (bands at 54 k-points) on 16 vCPUs (AMD EPYC), summing to 50 s.", "Our DFT code, r²SCAN single point with band energies, 3 runs (20 atoms): from 18 s (20 k-points, bands at 10 k-points) to 28 s (32 k-points, bands at 4 k-points) on 4 vCPUs, summing to 72 s.", "Our DFT code, HSE06 single point with band energies (20 atoms, 32 k-points, bands at 3 k-points): 4.4 min on 32 vCPUs (AMD EPYC).", "Our DFT code, r²SCAN DFPT Γ-point phonons, permittivity and Born charges with their ground state (20 atoms, 40 k-points, further k-points of its own for the field's response): 49 min on 4 vCPUs (AMD EPYC 7R43).", "pydefect, finite-size charge corrections, 10 runs: 3 to 4 s each on 4 vCPUs (AMD EPYC), summing to 31 s.", "Its runs, timed or not, include those on the perfect crystal, and the semilocal search for the defect's structures."]}}